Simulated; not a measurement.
{"formula": "SrCuIrO6", "space_group": "C2", "property": "magnetic ordering temperature, exchange couplings and magnons", "method": {"name": "r²SCAN fit to collinear orders' energies, with a classical Monte Carlo", "program": "The DFT code and UppASD 6.0.2", "known_error": "On insulators in our tests, it came within a quarter of the measured ordering temperature for 8 of 17, and was mostly too high."}, "notes": ["These values belong to the calculated collinear order, which may well not be the real one, and another order would have others.", "The couplings are from the energies of collinear orders, with the relaxed crystal held. 20 runs were made, in cells of up to 36 atoms. The k-meshes have 40 to 108 points.", "The model leaves out anisotropy, which can hold a collinear order against a small gain.", "The Curie–Weiss temperature is much rougher than an ordering temperature, and can have the wrong sign where couplings compete.", "A coupling's neighbours are the number of such pairs that an atom of its first site has, on average.", "With the same couplings, quantum spins S would have mean-field and Curie–Weiss temperatures (S + 1)/S times as large as these classical ones.", "The values leave out spin–orbit coupling.", "The remaining notes are on the crystal's structure and ground state.", "r²SCAN binds monovalent Cu in oxides too weakly against divalent Cu and the metal, by about 0.1 eV for each Cu atom in our test against measurement. So it makes Cu₂O unstable against CuO and Cu, though the real one is stable.", "The magnetic orders were compared without spin–orbit coupling, which is strong on Ir, and can change which is lowest.", "r²SCAN can choose the wrong magnetic order, or give one to a crystal that really has none."], "caution": "Some of these results are doubtful; see the notes after them.", "structure": {"cell": {"a": 5.431, "b": 8.54, "c": 5.273, "beta": 94.79}, "sites": [["Sr", "2a", 0, 0, 0], ["Cu", "2b", 0, 0.6964, 0.5], ["Ir", "2b", 0, 0.3525, 0.5], ["O", "4c", 0.123, 0.5351, 0.6957], ["O", "4c", 0.158, 0.2349, 0.7426], ["O", "4c", 0.1948, 0.8456, 0.673]], "relaxed_in": "r²SCAN", "starting_structure": "a calculated one from the Alexandria database"}, "values": {"neel_temperature_K": null, "mean_field_temperature_K": null, "curie_weiss_temperature_K": -25, "model_keeps_the_order": false, "magnon_bandwidth_meV": null, "mean_spins_with_what_they_induce_μB": {"Ir": 2.0}, "chief_couplings": [{"pair": "Ir–Ir", "distance_Å": 5.06, "neighbours": 4, "spins": "half opposed", "J_meV": 3.91}, {"pair": "Ir–Ir", "distance_Å": 5.27, "neighbours": 2, "spins": "opposed", "J_meV": -3.31}, {"pair": "Ir–Ir", "distance_Å": 5.43, "neighbours": 2, "spins": "opposed", "J_meV": -7.88}, {"pair": "Ir–Ir", "distance_Å": 7.14, "neighbours": 4, "spins": "half opposed", "J_meV": 0.07}]}, "ground_state": {"method": "r²SCAN", "program": "dft", "energy_above_hull_meV_per_atom": 83, "magnetic_order": "antiferromagnetic"}, "notes_on_the_results": {"notes": ["They are fitted to E = −Σ J e·e over pairs of unit vectors, so a positive J favours parallel spins. There are 7 couplings, out to 7.9 Å, which take in those of longer bonds. Of the couplings, 3 are too small to tell from none, and taken as none. The fit misses the energies by 0.09 meV per spin, where those energies span 30 meV per spin.", "All of one atom's couplings add up to: Ir +22.4 meV. In such a sum each counts as positive where it favours this order. In the model, parallel spins lie 14 meV per spin above this order, with the structure held.", "Cooled in UppASD, the model ends in a spiral or canted state, 0.94 meV per spin below this order. That gain is 7.7% of the cooled state's energy. In that state the Ir–Ir pairs at 5.06 Å that are opposed in this order have a mean cosine of +0.27, and the Ir–Ir pairs at 5.06 Å that are parallel in this order have a mean cosine of +0.22.", "In a classical Monte Carlo (UppASD) the cooled state orders at 50 K, against 93 K in mean field. Since that state isn't the collinear order that was calculated, neither of its temperatures is given as a value.", "The remaining notes are on the crystal's structure and ground state.", "Without a U, the gap in r²SCAN of a compound with moments on an open d shell can be several times too narrow."]}, "run_times": {"this_property": ["r²SCAN single point, 20 runs (spin-polarised): from 13 s (18 atoms, 90 k-points) to 60 s (36 atoms, 48 k-points) on 16 vCPUs (AMD EPYC), summing to 9.8 min.", "UppASD, classical Heisenberg Monte Carlo temperature scan with the model's ground state (2 spins and 12 couplings per cell, supercells of some thousands of spins): 27 s on 16 vCPUs (AMD EPYC).", "Together these used 2.7 vCPU-hours."]}}